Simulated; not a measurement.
{"formula": "Ca3SiO5", "space_group": "R3m", "property": "large polarons", "method": {"name": "r²SCAN, by Fröhlich's model and Feynman's solution of it, from the band masses, the Born charges and the vibrations at Γ", "program": "dft", "known_error": "In our tests on six simple semiconductors and halides, the electrons' coupling lay within 20% of the value that follows from measurements in five (listed by Devreese, arXiv:cond-mat/0004497) and was half of it in CuCl (whose measured phonon we took from memory), and holes, edges of d or f bands and compounds of Pb, Bi or Po weren't tested."}, "notes": ["Masses are in electron masses, at the polar phonons' energy from each band edge, and α is the Fröhlich coupling. The model leaves out short-range forces, which can trap a carrier whatever its α.", "The remaining notes are on the crystal's structure and ground state.", "The gap in r²SCAN is typically 20 to 30% too narrow, by our tests."], "values": {"electron_frohlich_coupling": 2.89, "electron_polaron_binding_meV": 172, "electron_polaron_mass_m_e": 0.99, "hole_frohlich_coupling": 7.41, "hole_polaron_binding_meV": null, "hole_polaron_mass_m_e": null, "mean_longitudinal_polar_phonon_meV": 57}, "structure": {"cell": {"a": 7.028, "c": 25.458}, "sites": [["Ca", "9b", 0.158, 0.842, 0], ["Ca", "9b", 0.1745, 0.8255, 0.5463], ["Ca", "9b", 0.1749, 0.8251, 0.7792], ["Si", "3a", 0, 0, 0.2274], ["Si", "3a", 0, 0, 0.4492], ["Si", "3a", 0, 0, 0.6608], ["O", "3a", 0, 0, 0.0657], ["O", "3a", 0, 0, 0.291], ["O", "3a", 0, 0, 0.3862], ["O", "3a", 0, 0, 0.5955], ["O", "3a", 0, 0, 0.8141], ["O", "3a", 0, 0, 0.9413], ["O", "9b", 0.1256, 0.8744, 0.6833], ["O", "9b", 0.2061, 0.7939, 0.8748], ["O", "9b", 0.2084, 0.7916, 0.1393]], "relaxed_in": "r²SCAN", "starting_structure": "a calculated one from the Materials Project"}, "ground_state": {"method": "r²SCAN", "program": "dft", "energy_above_hull_meV_per_atom": 60, "magnetic_order": "none"}, "notes_on_the_results": {"notes": ["ε∞ is 3.09 and ε₀ is 13.2, and 1/ε∞ − 1/ε₀, as a mean over directions, is 0.247. The longitudinal polar modes that screen most lie between 26 and 123 meV. One mean stands for them only roughly.", "Electrons, at Γ: the conductivity mass is 0.54, and α uses ⟨√m⟩² = 0.53. Summed over the polar modes, α is 2.89, and with a mean phonon of 57 meV the length √(ħ/2mω) is 11.2 Å. The polaron is bound by 172 meV, and its mass is 0.99.", "Holes, at Γ: the conductivity mass is 3.1, and α uses ⟨√m⟩² = 3.5. Summed over the polar modes, α is 7.41, and with a mean phonon of 57 meV the length √(ħ/2mω) is 4.3 Å. The polaron is bound by 498 meV, and its mass is 130. With the band's anisotropy, the coupling adds to the polaron's mass, to first order, as α = 11.00 would in a round band. By direction and band, the masses run from about 0.82 to 8.9 or more, so one mass stands for them only roughly. The polaron's binding and mass count as no value, since so strongly coupled a carrier may well trap itself and hop, which a large polaron's model doesn't describe. Many carriers would lie further from the edge than the band was followed, so the conductivity mass and the polaron's mass are rough.", "Each band within 0.12 eV of an edge is calculated out to 0.4 Å⁻¹ from it, and interpolated smoothly between the calculated directions. The conductivity mass is from the carriers' mean squared speed in those bands, by Boltzmann's weights. Their kT is set to two fifths of the phonons' energy, so that a parabolic band's current would be carried at that energy.", "For the coupling and the range of masses, a band is taken as a parabola in each direction, which understates α and the polaron's mass where it flattens further out. Where it doesn't reach the phonons' energy, the parabola is fitted where it comes nearest to that, and is rough. In the coupling, a split-off band counts by its Boltzmann factor at 300 K, or is left out if it's over 0.04 eV away and flat in some direction. A polaron's mass is the conductivity mass times the factor that Feynman's whole solution gives for the ellipsoid that best fits its band.", "The remaining notes are on the crystal's structure and ground state.", "Another structure of this formula, one from the Materials Project in space group P-1, lies 44 meV per atom below the crystal."]}, "run_times": {"this_property": ["r²SCAN DFPT Γ-point phonons, permittivity and Born charges with their ground state (27 atoms, 36 k-points): 18 min on 16 vCPUs (Intel Xeon).", "r²SCAN single point with band energies (27 atoms, 36 k-points, bands at 56 k-points): 29 s on 16 vCPUs (AMD EPYC).", "Together these used 4.9 vCPU-hours."]}}